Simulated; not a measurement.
{"formula": "LaRhPtGa2", "space_group": "P4/nmm", "property": "orbital make-up of the electronic states", "method": {"name": "r²SCAN, with Löwdin's projections of the states", "program": "our DFT code", "known_error": "In our tests on 61 crystals, our DFT code and VASP agreed within 0.05 eV on a centre and 1 point on a share nine times in ten, but another choice of orbitals often changes a share by 10 to 60% of itself, and typically moves a centre by 0.1 eV, or by 0.3 for an early metal's d and 0.7 for a metal's p."}, "notes": ["Our DFT code projects the states on free atoms' orbitals, made orthogonal by Löwdin's method, and our own script averages over energy, so counts and shares are approximate.", "A shell's centre is the mean energy of the middle 80% of its filled states, over all its element's atoms, and its marks are the means around their 10% and 90% points. Its count includes its share of the bonds, so a formally empty shell has one too.", "Energies are from the Fermi level, and states are counted down to −12 eV, or −17 for La 5d, Ga 4s and Ga 4p. A shell may have gaps between its marks, so its centre is a mean and needn't be a level. Weight in a distant band can pull a mark far out, and the centre too.", "Densities of states are of both spins, and are converged to about 5%, except beside narrow peaks and in dips. Those at the Fermi level are averaged over about 0.1 eV, so beside a steep edge they take in its tail.", "The rest of the states lies in shells that aren't named, such as most elements' outer s, or in no orbital, as between the atoms. Most metals' empty p shells aren't projected on, so their neighbours' counts and shares take in part of that weight.", "The d shell of La is wide enough to take in part of the neighbours' states, so its weight in the filled states and at the Fermi level can be too high.", "The f shell of La is empty in the free atom, so its count is mixed in from other states, and its weight in the filled states and at the Fermi level depends much on the projection.", "These states are calculated without spin–orbit coupling, which would split Pt 5d."], "values": {"filled_shells": {"La 5d": {"electrons_per_atom": 2.0, "centre_eV": -2.8, "lower_mark_eV": -7.0, "upper_mark_eV": -0.3}, "La 4f": {"electrons_per_atom": 0.2, "centre_eV": -2.0, "lower_mark_eV": -4.8, "upper_mark_eV": -0.2}, "Rh 4d": {"electrons_per_atom": 8.4, "centre_eV": -2.49, "lower_mark_eV": -4.1, "upper_mark_eV": -1.2}, "Pt 5d": {"electrons_per_atom": 8.9, "centre_eV": -3.65, "lower_mark_eV": -5.4, "upper_mark_eV": -2.1}, "Ga 4s": {"electrons_per_atom": 1.2, "centre_eV": -6.9, "lower_mark_eV": -8.6, "upper_mark_eV": -2.2}, "Ga 4p": {"electrons_per_atom": 2.0, "centre_eV": -3.17, "lower_mark_eV": -6.2, "upper_mark_eV": -0.5}}, "states_at_the_fermi_level_per_eV_per_atom": 0.75, "mean_states_per_eV_per_atom_in_ranges_from_the_fermi_level": {"−1.5 to 0 eV": 0.47, "−0.3 to 0 eV": 0.64, "0 to 0.3 eV": 0.81, "0 to 1.5 eV": 0.56}, "shares_at_the_fermi_level_percent": {"Ga 4p": 32, "La 5d": 23, "Pt 5d": 16, "Rh 4d": 15, "Ga 4s": 3, "La 4f": 3, "the rest": 7}, "states_at_the_fermi_level_per_eV_per_atom_of_its_element": {"La 5d": 0.86, "La 4f": 0.11, "Rh 4d": 0.58, "Pt 5d": 0.61, "Ga 4s": 0.061, "Ga 4p": 0.61}}, "structure": {"origin_choice": 2, "cell": {"a": 4.329, "c": 10.24}, "sites": [["La", "2c", 0.25, 0.25, 0.2498], ["Rh", "2c", 0.25, 0.25, 0.6256], ["Pt", "2a", 0.75, 0.25, 0], ["Ga", "2b", 0.75, 0.25, 0.5], ["Ga", "2c", 0.25, 0.25, 0.8693]], "relaxed_in": "r²SCAN", "starting_structure": "a calculated one from the Open Quantum Materials Database"}, "ground_state": {"method": "r²SCAN", "program": "our DFT code", "energy_above_hull_meV_per_atom": 92, "magnetic_order": "none"}, "notes_on_the_results": {"notes": ["Within 1.5 eV of the Fermi level the density of states, per eV and atom and averaged over about 0.1 eV, is highest (0.83) at +0.10 eV. It stays above half of that from −0.83 to +0.93 eV. Within 1.5 eV of the Fermi level it is lowest (0.32) at −1.00 eV.", "The remaining notes are on the crystal's structure and ground state.", "The crystal lies 92 meV per atom above another structure of this formula, one from OQMD in space group P4/nmm too but with its atoms arranged differently."]}, "run_times": {"this_property": ["Our DFT code, r²SCAN single point with density of states (10 atoms, 256 k-points, 1,575-point k-mesh for the density of states): 26 s on 16 vCPUs (Intel Xeon)."]}}